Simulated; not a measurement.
{"formula": "PdS2", "space_group": "Pbca", "property": "orbital make-up of the electronic states", "method": {"name": "r²SCAN+rVV10, with Löwdin's projections of the states", "program": "our DFT code", "known_error": "In our tests on 61 crystals, our DFT code and VASP agreed within 0.05 eV on a centre and 1 point on a share nine times in ten, but another choice of orbitals often changes a share by 10 to 60% of itself, and typically moves a centre by 0.1 eV, or by 0.3 for an early metal's d and 0.7 for a metal's p."}, "notes": ["Our DFT code projects the states on free atoms' orbitals, made orthogonal by Löwdin's method, and our own script averages over energy, so counts and shares are approximate.", "A shell's centre is the mean energy of the middle 80% of its filled states, over all its element's atoms, and its marks are the means around their 10% and 90% points. Its count includes its share of the bonds, so a formally empty shell has one too.", "Energies are from the valence-band top, and states are counted down to −12 eV, or −17 for S 3p. A shell may have gaps between its marks, so its centre is a mean and needn't be a level. Weight in a distant band can pull a mark far out, and the centre too.", "The shares of the highest filled and the lowest empty state are means over any states that are degenerate with them. Those within 0.3 eV can differ, since a flatter band nearby can outweigh that state.", "The rest of the states lies in shells that aren't named, such as most elements' outer s, or in no orbital, as between the atoms. Most metals' empty p shells aren't projected on, so their neighbours' counts and shares take in part of that weight."], "caution": "The crystal's structure or ground state is in some doubt; see the notes after the results.", "values": {"filled_shells": {"Pd 4d": {"electrons_per_atom": 8.9, "centre_eV": -3.62, "lower_mark_eV": -6.4, "upper_mark_eV": -1.9}, "S 3p": {"electrons_per_atom": 4.2, "centre_eV": -4.99, "lower_mark_eV": -8.2, "upper_mark_eV": -1.7}}, "shares_within_0.3_eV_of_the_valence_band_top_percent": {"S 3p": 60, "Pd 4d": 34, "the rest": 6}, "shares_within_0.3_eV_of_the_conduction_band_bottom_percent": {"S 3p": 47, "Pd 4d": 42, "the rest": 11}, "shares_of_the_highest_filled_state_percent": {"S 3p": 59, "Pd 4d": 35, "the rest": 6}, "shares_of_the_lowest_empty_state_percent": {"Pd 4d": 46, "S 3p": 41, "the rest": 13}}, "structure": {"cell": {"a": 5.479, "b": 5.562, "c": 7.512}, "sites": [["Pd", "4a", 0, 0, 0], ["S", "8c", 0.1049, 0.1104, 0.4175]], "relaxed_in": "r²SCAN+rVV10", "starting_structure": "a measured one from the Crystallography Open Database"}, "ground_state": {"method": "r²SCAN+rVV10", "program": "our DFT code", "energy_above_hull_meV_per_atom": 0, "magnetic_order": "none"}, "notes_on_the_results": {"notes": ["The remaining notes are on the crystal's structure and ground state.", "Learned potentials relaxed some other structures of this formula and put them higher, and DFT didn't calculate them, so one may still be lower.", "In r²SCAN+rVV10, a gap as narrow as this crystal's is often half the real one, or less."]}, "run_times": {"this_property": ["Our DFT code, r²SCAN+rVV10 single point with density of states (12 atoms, 144 k-points, 800-point k-mesh for the density of states): 27 s on 16 vCPUs (Intel Xeon)."]}}